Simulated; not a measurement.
{"formula": "Rb2NbSCl5", "space_group": "I4mm", "property": "effective masses", "method": {"name": "r²SCAN+rVV10 without spin–orbit coupling or phonons, as the bare bands' conductivity masses, averaged over each edge's carriers at 300 K", "program": "The DFT code and BoltzTraP2 26.3.1", "known_error": "In our tests against HSE06 with spin–orbit coupling, r²SCAN's mean masses were 8% off for the electrons of 12 semiconductors and 13% off for the holes of nine, which were mostly too light."}, "notes": ["A carrier's mass is the harmonic mean over directions.", "The distance to the next band is the least at one k-point, among the states within 0.1 eV of the edge.", "Spin–orbit coupling splits a degenerate valence top, and can make the holes' density-of-states mass lighter.", "Values are capped at 50 mₑ. A heavier mass is only rough, and the interpolation's noise can make it far too light.", "Coordinates of k are in the reciprocal axes of the conventional cell.", "The remaining notes are on the crystal's structure and ground state.", "The gap of a halide in r²SCAN+rVV10 is typically 25 to 35% too narrow, by our tests."], "values": {"electron_mass_mₑ": 2.0, "electron_masses_by_direction_mₑ": {"in the ab plane": 1.4, "along c": "over 50"}, "electron_density_of_states_mass_mₑ": 3.9, "effective_density_of_conduction_states_at_300_K_per_cm3": 1.9e+20, "conduction_bottom_at": "zone-boundary point k = (0, 0, 1)", "distance_to_the_next_conduction_band_eV": 0.55, "hole_mass_mₑ": 2.0, "hole_masses_by_direction_mₑ": {"in the ab plane": 3.3, "along c": 1.1}, "hole_density_of_states_mass_mₑ": 5.1, "effective_density_of_valence_states_at_300_K_per_cm3": 2.9e+20, "valence_top_at": "Γ", "distance_to_the_next_valence_band_eV": 0.0}, "structure": {"cell": {"a": 6.968, "c": 10.118}, "sites": [["Rb", "4b", 0, 0.5, 0], ["Nb", "2a", 0, 0, 0.2277], ["S", "2a", 0, 0, 0.011], ["Cl", "2a", 0, 0, 0.4854], ["Cl", "8c", 0.2433, 0.2433, 0.2533]], "relaxed_in": "r²SCAN+rVV10", "starting_structure": "a calculated one from the Alexandria database"}, "ground_state": {"method": "r²SCAN+rVV10", "program": "dft", "energy_above_hull_meV_per_atom": 0, "magnetic_order": "none"}, "notes_on_the_results": {"notes": ["Electrons, whose edge lies at the zone-boundary point k = (0, 0, 1): 1.37 mₑ in the ab plane and 140 along c, with a harmonic mean of 2.04. Their density-of-states mass, with all bands and valleys, is 3.89 mₑ. At the edge's own wavevector, the next band lies 1.08 eV higher. Among the states within 0.1 eV of the edge, that vertical distance falls to about 0.55 eV.", "Two bands meet at the valence top, to within 5 meV."]}, "run_times": {"this_property": ["r²SCAN+rVV10 single point with band energies (9 atoms, 75 k-points, bands at 27 k-points): 18 s on 4 vCPUs (Intel Xeon).", "r²SCAN+rVV10 single point with band energies, 4 runs (9 atoms, 75 k-points): from 15 s (bands at 320 k-points) to 23 s (bands at 247 k-points) on 16 vCPUs, summing to 71 s.", "BoltzTraP2, band interpolation and Boltzmann transport (9 atoms, 4 bands, 400 irreducible k-points): 4 s on 4 vCPUs (Intel Xeon).", "Together these used 20 vCPU-minutes."]}}